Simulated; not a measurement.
{"formula": "Ag2MoI4O14", "space_group": "C2/c", "property": "the gap in a hybrid that is tuned to an exact condition in this crystal", "method": {"name": "an optimally tuned hybrid, starting from the crystal as relaxed in r²SCAN", "program": "Our DFT code; Quantum ESPRESSO 7.5 and the patched development version 8.0dev_s227 for the tuning; Wannier90 4.0.3", "run_in": "an optimally tuned hybrid with spin–orbit coupling", "in_general": "It is a PBE-based variant of Wing et al.'s hybrid (arXiv:2012.03278). Exact exchange has a share 1/ε∞ at long range. At short range it is tuned until removing an electron from a valence Wannier function costs its level's depth. Elements beyond Ni bring spin–orbit coupling. On 16 simple solids' measured cells, ours missed measured gaps by 0.13 eV on average, 0.4 at worst, allowing for omitted zero-point motion. Quantum ESPRESSO gives the energies, Wannier90 the function, pydefect the images' term and our DFT code the bands. Our own scripts find the share and the function's level and spread, and take spin–orbit coupling and off-mesh edges from a simpler hybrid.", "caveats": ["With r²SCAN's permittivity in place of a hybrid's, this version's gaps lay 0.1 eV under the published method's on average in 16 solids, and 0.3 eV under at most."]}, "notes": ["The crystal as relaxed in r²SCAN was calculated, with no atom moved, in a hybrid based on PBE whose share of exact exchange changes smoothly with the distance between electrons, from one value to another, and is half-way at 1.3 Å. That distance, set by a range parameter of 0.2 per bohr, is held fixed. Quantum ESPRESSO and Wannier90 tuned the share, and our DFT code gave the bands."], "caution": "Some of these results are doubtful; see the notes after them.", "structure": {"cell": {"a": 12.571, "b": 5.702, "c": 17.516, "beta": 99.07}, "sites": [["Ag", "8f", 0.1747, -0.0014, 0.4615], ["Mo", "4e", 0, 0.9264, 0.25], ["I", "8f", 0.0435, 0.4134, 0.5886], ["I", "8f", 0.2125, 0.5048, 0.8265], ["O", "8f", 0.0128, 0.151, 0.8592], ["O", "8f", 0.0493, 0.3062, 0.9976], ["O", "8f", 0.1093, 0.1107, 0.2552], ["O", "8f", 0.1146, 0.3707, 0.7491], ["O", "8f", 0.1224, 0.3899, 0.3907], ["O", "8f", 0.1619, 0.2553, 0.5681], ["O", "8f", 0.2362, 0.2547, 0.1213]], "relaxed_in": "r²SCAN", "starting_structure": "a measured one from the Crystallography Open Database"}, "values": {"band_gap_by_the_optimally_tuned_hybrid_in_eV": 4.55, "excess_of_the_least_direct_gap_over_the_band_gap_by_the_optimally_tuned_hybrid_in_eV": 0.13, "tuned_share_of_exact_exchange_at_short_range_in_%": 45, "spread_of_the_Wannier_function_that_it's_tuned_on_in_Å²": 0.74}, "notes_on_the_results": {"notes": ["At long range the share is 21.2%, the inverse of the electronic permittivity, which by perturbation theory in r²SCAN is 4.72, the mean of the principal values 4.29, 4.78 and 5.09.", "The share at short range was tuned on a Wannier function of the topmost isolated valence bands (52 per formula unit). Of the functions nearest to Ag, which make up 51% of the levels near the valence top, it had the highest mean level in a first trial. Its centre is at Ag, and its spread is 0.74 Å². The functions nearest to O make up 49%, and tuning on one of them could move the gap by a few tenths of an eV or more.", "In exact theory, taking an electron out of the highest filled level costs just that level's depth. A solid's bands are too spread out to show whether a hybrid obeys this, so it is asked of the function. In a cell of 126 atoms, with 0.33 eV added for the hole's periodic images, taking the electron out cost 0.82 eV more than the depth at a share of 28%, and 0.05 eV more than the depth at a share of 44%. A straight line through those gives the tuned share, 45.0%. An error of a tenth in the images' term would move that by 0.7 points.", "Band gap in the tuned hybrid, with spin–orbit coupling: 4.55 eV, indirect, from the zone-boundary point k = (1, 0, 0) to a point near k = (0, 0.44, 0). The least direct gap is 4.67 eV, at the zone-boundary point k = (1, 0, 0). Without the coupling the band gap is 4.60 eV. The change that the coupling makes was found on a coarser k-mesh. Here k is in the reciprocal axes of the conventional cell."]}, "run_times": {"this_calculation": ["Our DFT code, r²SCAN DFPT permittivity and Born charges with their ground state (42 atoms, 30 k-points, further k-points of its own for the field's response): 77 s on 16 vCPUs (AMD EPYC).", "pydefect, image-charge correction: 2 s on 4 vCPUs (Intel Xeon).", "Our DFT code, PBE-based global hybrid single point with band energies (42 atoms, 15 k-points, bands at 8 k-points): 3.8 min on 32 vCPUs (AMD EPYC).", "Our DFT code, PBE-based global hybrid single point with band energies (42 atoms, 9 k-points, bands at 8 k-points): 7.8 min on 16 vCPUs (AMD EPYC).", "Our DFT code, range-separated hybrid single point, 2 runs (42 atoms): 3.1 min (9 k-points) and 3.1 min (15 k-points) on 16 vCPUs (AMD EPYC).", "Our DFT code, r²SCAN+SOC single point with band energies (42 atoms, 12 k-points, with a search for the band edges over many further k-points): 40 s on 16 vCPUs (AMD EPYC).", "Our DFT code, PBE-based global hybrid+SOC single point with band energies (42 atoms, 9 k-points, bands at 3 k-points): 76 min on 8 vCPUs (Intel Xeon)."]}}